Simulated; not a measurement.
{"formula": "MgHgSn2As4", "space_group": "I-4", "property": "point defect", "of": {"defect": "Al on Mg's site"}, "method": {"name": "HSE06 supercell at one k-point, with the atoms held where r²SCAN+rVV10 left them after a search in PBEsol, and corrected for its size", "program": "VASP 6.6.1, with our DFT code for the band gap and the permittivities, and pydefect 0.10.1 for the correction"}, "notes": ["A shallow level's depth isn't the hybrid's own, since the model takes its mass and permittivity from the study in r²SCAN.", "The remaining notes are on the crystal's structure and ground state.", "The ground state's two gaps alone don't show whether spin–orbit coupling has inverted the bands."], "caution": "Some of these results are doubtful; see the notes after them.", "structure": {"cell": {"a": 6.095, "c": 11.921}, "sites": [["Mg", "2a", 0, 0, 0], ["Hg", "2c", 0, 0.5, 0.25], ["Sn", "2b", 0, 0, 0.5], ["Sn", "2d", 0, 0.5, 0.75], ["As", "8g", 0.2467, 0.2518, 0.8766]], "relaxed_in": "r²SCAN+rVV10", "starting_structure": "a calculated one from the Open Quantum Materials Database"}, "values": {"host_band_gap_eV": 0.46, "stable_charges": [1, 0], "further_charges_may_be_stable": true, "transition_levels": [{"charges": "+1/0", "above_valence_band_eV": 0.46, "below_conduction_band_eV": 0.0, "kind": "shallow donor"}]}, "ground_state": {"method": "r²SCAN+rVV10", "program": "our DFT code", "energy_above_hull_meV_per_atom": 13, "magnetic_order": "none"}, "notes_on_the_results": {"notes": ["Charges from +1 to −1 were calculated, in a supercell of 48 atoms whose images lie 11.3 Å apart. There, at one mean-value k-point, away from Γ, VASP relaxed ten defect structures with PBEsol, and then, with r²SCAN+rVV10, the best at each charge that the defect held. A relaxation stops, often at its first step in the second functional, once it is predicted to gain under 4 meV more in the first or 8 meV in the second, and that gain is counted. One that runs out of steps may have up to 50 meV left. The size correction (after Kumagai and Oba) uses a static permittivity of 15.8 to 17.1 by axis, from our DFT code's perturbation theory with r²SCAN. That functional gives this crystal a direct gap of only 0.19 eV, so the permittivity is a rough one, from a coarse k-mesh that avoids the points of high symmetry.", "VASP then ran HSE06 on two of the defect's structures and on the perfect cell, with the atoms held. Those are the states that were stable in r²SCAN or might become so, and the hybrid hasn't tested any other charge. The valence-band top is the perfect cell's highest level, moved by r²SCAN's step from its k-point to the true top, and the gap of 0.5 eV is HSE06's by our DFT code. These values leave out spin–orbit coupling, which narrows the ground state's gap by 0.09 eV.", "As the Fermi level rises through the gap, the defect's charge goes from +1 to 0. (+1/0) is shallow: no deeper state of its electron was found, and a hydrogen-like model with a calculated band mass of 0.056 free-electron masses binds it by under 0.01 eV. No negative state was found to be stable in the gap.", "Counting from the valence-band top, the study from r²SCAN+rVV10's energies, in the same gap, has (+1/0) shallow, under 0.01 eV from the conduction-band bottom by a hydrogen-like model.", "At a charge of +1, it has 4 As at 2.50 Å, where Mg had 4 As at 2.60 Å.", "At a charge of −1 the extra electrons spread widely from each of the search's usual starting structures that settled in PBEsol, whose conduction band lies too low. So four distorted starting structures were relaxed again at a k-point where that band lies 0.36 eV higher. None gave a settled structure with those electrons localised in the gap. A DX centre isn't ruled out.", "With so narrow a gap in r²SCAN the bands are far from parabolic, so the band mass is rough, and so is a shallow level's depth. Only the nearest neighbours are listed, so longer bonds may be left out.", "The remaining notes are on the crystal's structure and ground state.", "In r²SCAN+rVV10, a gap as narrow as this crystal's is often half the real one, or less."], "on_the_method": {"known_error": "Twenty donors' levels were 0.13 eV from measured ones on average, but the eight deeper than 0.1 eV were 0.3 off and the worst 1.2."}}, "run_times": {"this_property": ["Our DFT code, r²SCAN single point, 2 runs (8 atoms): 10 s (4×4×4 k-mesh) and 21 s (200 k-points) on 4 vCPUs (Intel Xeon Platinum 8259CL).", "Our DFT code, r²SCAN single point with band energies, 3 runs (8 atoms, 5×5×5 k-mesh): from 15 s (bands at 3 k-points) to 30 s (bands at 97 k-points) on 4 vCPUs (Intel Xeon), summing to 62 s.", "Our DFT code, HSE06 single point (8 atoms, 75 k-points): 71 s on 16 vCPUs (AMD EPYC).", "Our DFT code, HSE06 single point with band energies (8 atoms, 75 k-points, bands at 3 k-points): 2.0 min on 16 vCPUs (AMD EPYC).", "Our DFT code, r²SCAN single point with band energies (8 atoms, 75 k-points, bands at 4 k-points): 12 s on 4 vCPUs (AMD EPYC).", "Our DFT code, r²SCAN DFPT permittivity and Born charges with their ground state (8 atoms, 4×4×4 k-mesh): 3.4 min on 16 vCPUs (AMD EPYC).", "Our DFT code, r²SCAN DFPT Γ-point phonons with their ground state (8 atoms, 4×4×4 k-mesh): 11 min on 16 vCPUs (AMD EPYC).", "pydefect, finite-size charge corrections, 10 runs: 2 to 3 s each on 4 vCPUs (AMD EPYC), summing to 28 s.", "Its runs, timed or not, include those on the perfect crystal, and the semilocal search for the defect's structures."]}}